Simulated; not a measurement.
{"formula": "CdBe2Se3", "space_group": "Fdd2", "property": "band gap under pressure", "method": {"name": "r²SCAN, from cells of slightly less and more volume with the shape and atoms relaxed, at 0 K", "program": "dft", "known_error": "In our tests of r²SCAN on nine mostly stiff crystals without moments, the gap's dE/d ln V was on average 1.0 eV from the measured one and its dE/dP 7 meV per GPa, though a soft crystal's error per GPa can be many times that."}, "notes": ["The remaining notes are on the crystal's structure and ground state.", "The gap in r²SCAN is typically 20 to 30% too narrow, by our tests."], "values": {"gap_slope_with_pressure_meV_per_GPa": 61.0, "gap_slope_with_log_volume_eV": -4.11, "least_direct_gap_slope_with_log_volume_eV": -4.11, "hydrostatic_bulk_modulus_GPa": 67.3}, "structure": {"cell": {"a": 7.817, "b": 23.376, "c": 10.769}, "sites": [["Cd", "16b", 0.0056, 0.172, 0], ["Be", "8a", 0, 0, 0.0007], ["Be", "8a", 0, 0, 0.4989], ["Be", "16b", 0.0016, 0.1649, 0.4972], ["Se", "16b", 0.0033, 0.2635, 0.1389], ["Se", "16b", 0.0268, 0.4243, 0.6218], ["Se", "16b", 0.0283, 0.082, 0.6102]], "relaxed_in": "r²SCAN", "starting_structure": "a calculated one from the Alexandria database"}, "ground_state": {"method": "r²SCAN", "program": "dft", "energy_above_hull_meV_per_atom": 52, "band_gap_eV": 2.91, "magnetic_order": "none"}, "notes_on_the_results": {"notes": ["With 2% less and more volume (steps of 0.02 in ln V), and the shape and atoms relaxed, the pressure changes by +1.40 and −1.29 GPa, which is a bulk modulus of 67.3 GPa. Each 1% of volume changes a by 0.32%, b by 0.31% and c by 0.36%.", "The r²SCAN gap changes by +82 meV when squeezed and by −82 meV when stretched, so dE/d ln V is −4.11 eV and dE/dP is 61.0 meV per GPa.", "The gap stays direct, so the least direct gap has nearly the same slope."]}, "run_times": {"this_property": ["r²SCAN relaxation in a fixed cell, 6 runs (24 atoms, 96 k-points): from 25 s (1 step) to 71 s (4 steps) on 16 vCPUs (AMD EPYC), summing to 4.4 min.", "r²SCAN single point with band energies, 3 runs (24 atoms, 25 k-points, bands at 22 k-points): 15 to 21 s each on 16 vCPUs (AMD EPYC), summing to 52 s.", "Together these used 84 vCPU-minutes."]}}